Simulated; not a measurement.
{"formula": "HfRh3", "space_group": "Pm-3m", "property": "relaxed structure and ground state", "method": {"name": "BLYP", "program": "dft", "in_general": "The crystal is relaxed with density functional theory in a plane-wave PAW code, using BLYP, a GGA functional, with spin. DFT starts from a learned potential's guess (PET-MAD or PET-OMat) where that lies near the starting structure, and from the starting structure too where the guess goes far. A few collinear magnetic orders are tried wherever a moment survives, and the relaxation keeps the starting symmetry unless such an order lowers it. All this is at 0 K, for perfectly ordered crystals, without zero-point energy, spin–orbit coupling, a Hubbard U or long-range dispersion forces."}, "values": {"volume_Å3_per_atom": 16.09, "density_g_per_cm3": 12.57, "formation_energy_eV_per_atom": -0.748, "band_gap_eV": 0.0, "magnetic_order": "none"}, "structure": {"cell": {"a": 4.007}, "sites": [["Hf", "1a", 0, 0, 0], ["Rh", "3c", 0, 0.5, 0.5]], "relaxed_in": "BLYP", "starting_structure": "a measured one from the Crystallography Open Database", "before_relaxation": {"space_group": "Pm-3m", "cell": {"a": 3.911}, "sites": [["Hf", "1a", 0, 0, 0], ["Rh", "3c", 0, 0.5, 0.5]]}}, "measured": ["Measured at an unlisted temperature: a = 3.911 Å (Transactions of the American Institute of Mining, Metallurgical and Petroleum Engineers 215, 976, 1959; COD 1537856). The relaxed volume is 7.5% larger."], "notes_on_the_results": {"notes": ["Relaxed HfRh₃: space group Pm-3m, 4 atoms in the primitive cell, 16.09 Å³ per atom, 12.57 g/cm³", "Neighbours: Hf has 12 Rh at 2.83 Å [cuboctahedron]. Rh has 4 Hf at 2.83 Å and 8 Rh at 2.83 Å [cuboctahedron].", "Formation energy: −0.748 eV per atom, from hcp Hf (space group P6_3/mmc) and fcc Rh (space group Fm-3m).", "Magnetism: no moments. No lower state came from starting with parallel or opposed spins.", "Band gap (BLYP): none, so it is a metal. The density of states at the Fermi level, averaged over about 0.1 eV, is 0.97 per eV per atom."]}, "run_times": {"this_calculation": ["BLYP single point, 10 runs: from 1 s (4 atoms, 432 k-points, light settings) to 14 s (4 atoms, 500 k-points, spin-polarised, light settings) on 4 vCPUs, summing to 62 s.", "BLYP relaxation, 2 runs (4 atoms): 7 s (686 k-points, 6 steps) and 31 s (3,456 k-points, 4 steps) on 4 vCPUs.", "BLYP single point with band energies (4 atoms, 686 k-points, bands at 140 k-points): 5 s on 4 vCPUs (Intel Xeon).", "Together these used 7.0 vCPU-minutes."]}}